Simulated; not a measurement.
{"formula": "CsTc2F11", "space_group": "Ibam", "property": "relaxed structure and formation energy", "method": {"name": "r²SCAN", "program": "dft", "known_error": "On oxides and halides in our tests, it missed measured formation enthalpies by 0.07 eV per atom and volumes by 1% on average. Its competing phases and elements may have used any of our builds. Put on one zero, their energies agreed within 0.13 meV per atom in nine of ten, but about one magnetic run in fifty ended in another state."}, "notes": ["The hull is built from a list of measured and predicted phases of these elements, in the same method. Most of those were relaxed by a learned potential and then loosely by DFT, which in a few left the potential's cell as it was.", "In our tests the cohesive energies of 22 transition metals missed by 0.4 eV per atom on average, and a compound carries its elements' errors in proportion.", "The density takes Tc's mass number as 98.", "A label such as F1 counts that element's sites, in the structure's order.", "The formation energy is relative to bcc Cs, hcp Tc and F₂ molecules.", "Technetium has no stable isotope, so this crystal is radioactive.", "r²SCAN can choose the wrong magnetic order, or give one to a crystal that really has none."], "caution": "Some of these results are doubtful; see the notes after them.", "structure": {"cell": {"a": 9.274, "b": 10.35, "c": 10.736}, "sites": [["Cs", "4a", 0, 0, 0.25], ["Tc", "8j", 0.094, 0.3254, 0], ["F", "4d", 0.5, 0, 0], ["F", "8j", 0.3274, 0.6587, 0], ["F", "16k", -0.0335, 0.2744, 0.1225], ["F", "16k", 0.2203, 0.3842, 0.121]], "relaxed_in": "r²SCAN", "before_relaxation": {"source": "a calculated one from the Alexandria database", "space_group": "Ibam", "cell": {"a": 9.757, "b": 10.046, "c": 11.937}, "sites": [["Cs", "4a", 0, 0, 0.25], ["Tc", "8j", 0.1355, 0.3456, 0], ["F", "4d", 0.5, 0, 0], ["F", "8j", 0.2428, 0.7023, 0], ["F", "16k", 0.0293, 0.2624, 0.1122], ["F", "16k", 0.238, 0.4341, 0.1118]]}}, "values": {"formation_energy_eV_per_atom": -2.472, "energy_above_hull_meV_per_atom": 0, "cohesive_energy_eV_per_atom": 4.11, "band_gap_eV": 0.74, "gap_is_direct": true, "least_direct_gap_eV": 0.74, "density_g_per_cm3": 3.47, "volume_Å3_per_atom": 18.4, "magnetic_order": "antiferromagnetic", "kind_of_order_is_decided_in_this_method": true, "net_moment_μB_per_formula_unit": 0.0, "dimensions_of_bonding": 3, "is_polar": false, "nearest_neighbours_Å": {"Tc–F": 1.85, "Cs–F": 3.17}, "neighbours": {"Cs": "12 F (4 at 3.17, 4 at 3.18 and 4 at 3.53 Å)", "Tc": "6 F (4 at 1.85, 1 at 1.87 and 1 at 2.01 Å) [TcF₆ octahedron]", "F1": "2 Tc at 2.01 Å (180° apart)", "F2": "1 Tc at 1.87 Å and 2 Cs at 3.53 Å", "F3": "1 Tc at 1.85 Å and 1 Cs at 3.17 Å", "F4": "1 Tc at 1.85 Å and 1 Cs at 3.18 Å"}, "lowest_mixture_of_other_formulas": [{"formula": "CsTcF6", "space_group": "R-3m", "share_of_atoms": 0.571, "formation_energy_eV_per_atom": -2.62, "structure_is_by_analogy": true}, {"formula": "TcF6", "space_group": "Pnma", "share_of_atoms": 0.25, "formation_energy_eV_per_atom": -2.158, "structure_is_from": "the Materials Project"}, {"formula": "TcF4", "space_group": "Fdd2", "share_of_atoms": 0.179, "formation_energy_eV_per_atom": -2.376, "structure_is_from": "our own calculations"}], "energy_above_that_mixture_meV_per_atom": -11}, "notes_on_the_results": {"notes": ["DFT reaches this structure both by itself and after a learned potential has taken the relaxation's first steps. No distortion of lower symmetry was looked for, except any that an order of spins or orbitals brings, so the crystal may be unstable against one.", "The crystal's relaxation moved far from the starting structure.", "Through its 6 F, Tc shares a corner with 1 Tc (Tc–F–Tc 180°). That count leaves out Cs.", "Another structure of this formula, one from Alexandria in space group Ibam too, is level with the crystal, and its volume is about 2% larger.", "The band gap is direct, at Γ.", "Without a U, the gap in r²SCAN of a compound with moments on an open d shell can be several times too narrow."]}, "run_times": {"relaxation_and_ground_state": ["The learned potential PET-MAD, first guess at the structure, which DFT may not use (28 atoms): 17 s on 4 vCPUs (AMD EPYC).", "r²SCAN single point, 3 runs (28 atoms): from 17 s (16 k-points, spin-polarised) to 28 s (45 k-points, light settings) on 4 vCPUs, summing to 68 s.", "r²SCAN single point, 19 runs (spin-polarised): from 11 s (28 atoms, 45 k-points, light settings) to 52 s (28 atoms, 128 k-points) on 16 vCPUs, summing to 7.0 min.", "r²SCAN relaxation, 7 runs (28 atoms, spin-polarised): from 13 s (3×3×3 k-mesh, 2 steps) to 85 s (32 k-points, 11 steps) on 16 vCPUs, summing to 4.5 min.", "r²SCAN single point with band energies, 2 runs (28 atoms, 72 k-points, spin-polarised): 72 s (bands at 21 k-points) and 93 s (bands at 51 k-points) on 16 vCPUs (Intel Xeon).", "Together these used 3.9 vCPU-hours."]}}